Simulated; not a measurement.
{"formula": "Ba2CePaO6", "space_group": "Fm-3m", "property": "refractive index and optical absorption", "method": {"name": "r²SCAN by independent particles, moved to HSE06's gap, without excitons, local fields, phonons or spin–orbit coupling", "program": "dft", "known_error": "We have no test on magnets, and in our tests on 54 other crystals with direct gaps over 1.2 eV, it missed the refractive index measured below the gap by 3% on average."}, "notes": ["Spin–orbit coupling, which is left out, splits a partly filled f shell, and may change the gap and this spectrum markedly.", "The onsets share the error of HSE06's gap. We have no test on such magnets, and in our tests on 44 magnetic insulators of 3d metals HSE06 missed the measured gap by 0.7 eV on average.", "The remaining notes are on the crystal's structure and ground state.", "Few compounds of Pa have been made, so a missing competing phase is likelier than usual.", "r²SCAN leaves the 4f electron of trivalent Ce at the Fermi level, which can make an insulator a metal. A partly filled 4f shell has several states in r²SCAN, and a calculation can end in one that is up to 0.1 eV per atom above the lowest.", "Beside the open 4f shell of trivalent Ce, Eu or Yb, the gap in r²SCAN usually opens at the 4f levels, and was 4 to 8 times too narrow in our tests on five oxides.", "r²SCAN can choose the wrong magnetic order, or give one to a crystal that really has none."], "caution": "Some of these results are doubtful; see the notes after them.", "values": {"refractive_index_at_long_wavelengths": 2.03, "electronic_permittivity": 4.13, "refractive_index_at_589_nm": 2.52, "abbe_number": null, "onset_of_direct_absorption_at_1_per_μm_eV": 2.35, "onset_above_band_gap_eV": 0.0, "onset_of_direct_absorption_at_10_per_μm_eV": 2.35, "direct_absorption_at_589_nm_per_μm": 0, "efficiency_of_an_ideal_solar_cell_0.5_μm_thick_by_direct_absorption_percent": 6.3}, "structure": {"cell": {"a": 8.985}, "sites": [["Ba", "8c", 0.25, 0.25, 0.25], ["Ce", "4a", 0, 0, 0], ["Pa", "4b", 0.5, 0.5, 0.5], ["O", "24e", 0.2588, 0, 0]], "relaxed_in": "r²SCAN", "starting_structure": "a calculated one from the Materials Project"}, "ground_state": {"method": "r²SCAN", "program": "dft", "energy_above_hull_meV_per_atom": 70, "magnetic_order": "ferromagnetic", "kind_of_order_is_decided_in_this_method": false}, "notes_on_the_results": {"notes": ["Every transition is moved up by 2.19 eV, which makes the least direct gap 2.35 eV, as in HSE06. That is also its band gap, to within 0.02 eV.", "The transition across r²SCAN's least direct gap, at L, is forbidden or nearly so: its Kane energy 2|p|²/m is under 0.01 eV. No transition at that point up to 3.0 eV higher has a mean Kane energy of 1 eV. But absorption is strong just above that gap, so the transition across the least direct gap doesn't describe the edge.", "Up to 9 eV, the mean ε₂, smoothed by 0.1 eV, has peaks of 7.0 at 2.3 eV, 0.27 at 2.9 eV and 0.35 at 4.5 eV.", "The index doesn't rise from 656 nm to 486, where it is 2.27 and 1.09, so it has no Abbe number.", "Sunlight (AM1.5G) offers 8.3 mA/cm² above the band gap of 2.34 eV, of which a film 500 nm thick on a mirror, with no reflection at its front, absorbs 3.4. With only the radiative loss of a perfect absorber with that gap, a film's efficiency would be 6.3%. That is as uncertain as the absorption near the edge.", "At photon energies where a polarisation has a negative ε₁ and an ε₂ under 0.05, it reflects light and hardly absorbs it, so its k counts as zero in the absorption, the onsets and the efficiency. That holds for a uniform film, and for these smeared lines, which have no far tails. Lines with tails could absorb much of that light, and so could a film of very fine grains, unless all three ε₁ are negative. Counting that k would raise the efficiency from 6.3 to 7.6%. Part of the solar current comes from photon energies at which a polarisation has a negative ε₁, and a flat face would reflect over 90% of its light. Leaving those k out would lower the efficiency from 6.3 to 5.7%.", "The shift exceeds the gap that it corrects, so the strength of the absorption near the edge is uncertain. Where that absorption is strong, the index is uncertain too, even at long wavelengths. In a magnet one shift for all transitions is crude, and those within an ion's own shell, which colour many such crystals, are missing. With Pa, spin–orbit coupling could lower the edge by anything from almost nothing to about 1.2 eV, and no value from this spectrum is corrected for that. If p, d or f levels of Pa form a band edge, spin–orbit coupling mixes them, which can brighten a weak or forbidden transition, though not one that parity forbids. r²SCAN misplaces the f levels of Ce and Pa, so the transitions from or to them are unreliable.", "The remaining notes are on the crystal's structure and ground state.", "The crystal lies 70 meV per atom above another structure of this formula, one built by analogy with a form of Ba₂LaTaO₆, in space group P2_1/c.", "The magnetic order is undecided, since the lowest states are too close to rank with confidence."]}, "run_times": {"this_property": ["HSE06 single point with band energies (10 atoms, 4×4×4 k-mesh, bands at 2 k-points, spin-polarised): 75 s on 16 vCPUs (AMD EPYC).", "r²SCAN single point with independent-particle optics, 2 runs (10 atoms, 6×6×6 k-mesh, spin-polarised): 32 s (1 k-point for the optics, 47 empty bands) and 2.9 min (71 empty bands, k·p interpolation between the k-points) on 4 vCPUs (AMD EPYC).", "Together these used 34 vCPU-minutes."]}}